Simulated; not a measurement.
{"formula": "CaNi2As2", "space_group": "I4/mmm", "property": "orbital make-up of the electronic states", "method": {"name": "r²SCAN, with Löwdin's projections of the states", "program": "our DFT code", "known_error": "In our tests on 61 crystals, our DFT code and VASP agreed within 0.05 eV on a centre and 1 point on a share nine times in ten, but another choice of orbitals often changes a share by 10 to 60% of itself, and typically moves a centre by 0.1 eV, or by 0.3 for an early metal's d and 0.7 for a metal's p."}, "notes": ["Our DFT code projects the states on free atoms' orbitals, made orthogonal by Löwdin's method, and our own script averages over energy, so counts and shares are approximate.", "A shell's centre is the mean energy of the middle 80% of its filled states, over all its element's atoms, and its marks are the means around their 10% and 90% points. Its count includes its share of the bonds, so a formally empty shell has one too.", "Energies are from the Fermi level, and states are counted down to −12 eV, or −17 for As 4s and As 4p. A shell may have gaps between its marks, so its centre is a mean and needn't be a level. Weight in a distant band can pull a mark far out, and the centre too.", "Densities of states are of both spins, and are converged to about 5%, except beside narrow peaks and in dips. Those at the Fermi level are averaged over about 0.1 eV, so beside a steep edge they take in its tail.", "The rest of the states lies in shells that aren't named, such as most elements' outer s, or in no orbital, as between the atoms. Most metals' empty p shells aren't projected on, so their neighbours' counts and shares take in part of that weight.", "The empty d shell of Ca is projected on for the shares, and not for the counts.", "The d shell of Ca is wide enough to take in part of the neighbours' states, so its weight at the Fermi level can be too high."], "values": {"filled_shells": {"Ni 3d": {"electrons_per_atom": 9.0, "centre_eV": -2.07, "lower_mark_eV": -3.9, "upper_mark_eV": -0.7}, "As 4s": {"electrons_per_atom": 1.7, "centre_eV": -12.1, "lower_mark_eV": -13.4, "upper_mark_eV": -7.2}, "As 4p": {"electrons_per_atom": 4.0, "centre_eV": -4.4, "lower_mark_eV": -6.4, "upper_mark_eV": -1.4}}, "states_at_the_fermi_level_per_eV_per_atom": 0.46, "mean_states_per_eV_per_atom_in_ranges_from_the_fermi_level": {"−1.5 to 0 eV": 0.81, "−0.3 to 0 eV": 0.61, "0 to 0.3 eV": 0.4, "0 to 1.5 eV": 0.36}, "shares_at_the_fermi_level_percent": {"Ni 3d": 53, "As 4p": 26, "Ca 3d": 11, "As 4s": 3, "the rest": 7}, "states_at_the_fermi_level_per_eV_per_atom_of_its_element": {"Ca 3d": 0.25, "Ni 3d": 0.62, "As 4s": 0.033, "As 4p": 0.3}}, "structure": {"cell": {"a": 4.055, "c": 9.935}, "sites": [["Ca", "2a", 0, 0, 0], ["Ni", "4d", 0, 0.5, 0.25], ["As", "4e", 0, 0, 0.3678]], "relaxed_in": "r²SCAN", "starting_structure": "a calculated one from the Alexandria database"}, "ground_state": {"method": "r²SCAN", "program": "our DFT code", "energy_above_hull_meV_per_atom": 0, "magnetic_order": "none"}, "notes_on_the_results": {"notes": ["Within 1.5 eV of the Fermi level the density of states, per eV and atom and averaged over about 0.1 eV, is highest (1.29) at −0.65 eV. It stays above half of that from −0.88 to −0.18 eV. Within 1.5 eV of the Fermi level it is lowest (0.33) at +1.05 eV.", "The remaining notes are on the crystal's structure and ground state.", "The crystal's relaxation began in space group C2/m with 5 atoms in the primitive cell, and ended within 0.03 Å of the higher symmetry of space group I4/mmm."]}, "run_times": {"this_property": ["Our DFT code, r²SCAN single point with density of states, 2 runs (5 atoms, 700 k-points, 4,212-point k-mesh for the density of states): 22 to 25 s each on 16 vCPUs (AMD EPYC).", "Of these, the runs added for the analysis of the shells (methods run: r²SCAN) used 5.9 vCPU-minutes.", "Of these, the runs added for the analysis of the Fermi level (methods run: r²SCAN) used 6.7 vCPU-minutes.", "A calculation may also rest on runs that weren't added for it."]}}